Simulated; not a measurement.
{"formula": "RhGeSb", "space_group": "P2_1/c", "property": "orbital make-up of the electronic states", "method": {"name": "r²SCAN, with Löwdin's projections of the states", "program": "our DFT code", "known_error": "In our tests on 61 crystals, our DFT code and VASP agreed within 0.05 eV on a centre and 1 point on a share nine times in ten, but another choice of orbitals often changes a share by 10 to 60% of itself, and typically moves a centre by 0.1 eV, or by 0.3 for an early metal's d and 0.7 for a metal's p."}, "notes": ["Our DFT code projects the states on free atoms' orbitals, made orthogonal by Löwdin's method, and our own script averages over energy, so counts and shares are approximate.", "A shell's centre is the mean energy of the middle 80% of its filled states, over all its element's atoms, and its marks are the means around their 10% and 90% points. Its count includes its share of the bonds, so a formally empty shell has one too.", "Energies are from the Fermi level, and states are counted down to −12 eV, or −17 for Ge 4s, Ge 4p, Sb 5s and Sb 5p. A shell may have gaps between its marks, so its centre is a mean and needn't be a level. Weight in a distant band can pull a mark far out, and the centre too.", "Densities of states are of both spins, and are converged to about 5%, except beside narrow peaks and in dips. Those at the Fermi level are averaged over about 0.1 eV, so beside a steep edge they take in its tail.", "The rest of the states lies in shells that aren't named, such as most elements' outer s, or in no orbital, as between the atoms. Most metals' empty p shells aren't projected on, so their neighbours' counts and shares take in part of that weight.", "These states are calculated without spin–orbit coupling, which would split Sb 5p."], "structure": {"cell": {"a": 6.448, "b": 6.356, "c": 6.401, "beta": 114.35}, "sites": [["Rh", "4e", 0.2159, -0.002, 0.2001], ["Ge", "4e", 0.1439, 0.6527, 0.3241], ["Sb", "4e", 0.3555, 0.1185, 0.6374]], "relaxed_in": "r²SCAN", "starting_structure": "a calculated one from the Alexandria database"}, "values": {"filled_shells": {"Rh 4d": {"electrons_per_atom": 8.4, "centre_eV": -2.65, "lower_mark_eV": -4.9, "upper_mark_eV": -1.1}, "Ge 4s": {"electrons_per_atom": 1.5, "centre_eV": -8.17, "lower_mark_eV": -10.5, "upper_mark_eV": -3.2}, "Ge 4p": {"electrons_per_atom": 2.5, "centre_eV": -3.0, "lower_mark_eV": -7.1, "upper_mark_eV": -0.5}, "Sb 5s": {"electrons_per_atom": 1.7, "centre_eV": -9.15, "lower_mark_eV": -11.1, "upper_mark_eV": -4.3}, "Sb 5p": {"electrons_per_atom": 3.1, "centre_eV": -2.97, "lower_mark_eV": -6.7, "upper_mark_eV": -0.5}}, "states_at_the_fermi_level_per_eV_per_atom": 0.47, "mean_states_per_eV_per_atom_in_ranges_from_the_fermi_level": {"−1.5 to 0 eV": 0.73, "−0.3 to 0 eV": 0.54, "0 to 0.3 eV": 0.41, "0 to 1.5 eV": 0.24}, "shares_at_the_fermi_level_percent": {"Sb 5p": 38, "Ge 4p": 30, "Rh 4d": 22, "Ge 4s": 3, "Sb 5s": 2, "the rest": 5}, "states_at_the_fermi_level_per_eV_per_atom_of_its_element": {"Rh 4d": 0.31, "Ge 4s": 0.041, "Ge 4p": 0.42, "Sb 5s": 0.026, "Sb 5p": 0.54}}, "ground_state": {"method": "r²SCAN", "program": "our DFT code", "energy_above_hull_meV_per_atom": 89, "magnetic_order": "none"}, "notes_on_the_results": {"notes": ["Within 1.5 eV of the Fermi level the density of states, per eV and atom and averaged over about 0.1 eV, is highest (1.05) at −1.30 eV. Within 1.5 eV of the Fermi level it is lowest (0.030) at +1.20 eV."]}, "run_times": {"this_property": ["Our DFT code, r²SCAN single point with density of states (12 atoms, 6×6×6 k-mesh, 11×11×11 k-mesh for the density of states): 40 s on 16 vCPUs (AMD EPYC)."]}}